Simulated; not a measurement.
{"formula": "Co2NiZnN", "space_group": "P4/mmm", "property": "electric field gradients and quadrupole couplings", "method": {"name": "r²SCAN", "program": "our DFT code", "known_error": "In our tests on 74 crystals, none a known magnet or with a U, 83 quadrupole couplings lay typically 10% from the measured ones, but small ones can be far off, and in four salts with nearly degenerate d orbitals Fe's Mössbauer splittings were mostly 1.6 to 3 times too large."}, "notes": ["The gradients are for atoms at rest. Vzz is the tensor's principal value of largest size. A coupling is the size of eQVzz/h, for the isotope's tabulated quadrupole moment Q (Stone, IAEA, INDC(NDS)-0833, 2021).", "The gradient at Ni is less sure than the known error says. In our repeats of gradients over 0.3 × 10²¹ V/m² that passed our other checks, our DFT code's and VASP's sizes differed by over a quarter at 17 of 48 sites of Ni and 12 of 44 of Ir, against 4% of all others.", "The gradients are those of the magnetic state, whose order, uneven filling of the orbitals or slight distortion can give a site a gradient or an asymmetry that the structure's symmetry forbids. Where it makes a site's atoms differ, the largest is given. An NQR line leaves out the hyperfine field of that order, which would split it.", "The remaining notes are on the crystal's structure and ground state.", "r²SCAN can give a metal moments that are too large, or that the real one lacks, and can choose the wrong order.", "r²SCAN puts the magnetic metals Cr, Fe and Co too low in energy beside many of their compounds, so this crystal's energy above the hull may be too high."], "caution": "Some of these results are doubtful; see the notes after them.", "values": {"sites": {"Co": {"Vzz_1e21_V_per_m2": -3.06, "asymmetry": 0.76, "Vzz_axis": "at right angles to c", "isotope": "59Co", "quadrupole_coupling_size_MHz": 31.1, "highest_NQR_line_MHz": 6.25}, "Ni": {"Vzz_1e21_V_per_m2": 3.46, "asymmetry": 0.0, "isotope": "61Ni", "quadrupole_coupling_size_MHz": 13.5, "highest_NQR_line_MHz": 6.77}, "Zn": {"Vzz_1e21_V_per_m2": -0.66, "asymmetry": 0.0, "isotope": "67Zn", "quadrupole_coupling_size_MHz": 1.96, "highest_NQR_line_MHz": 0.587}, "N": {"Vzz_1e21_V_per_m2": 0.99, "asymmetry": 0.0, "isotope": "14N", "quadrupole_coupling_size_MHz": 0.487, "highest_NQR_line_MHz": 0.365}}}, "structure": {"cell": {"a": 3.729, "c": 3.741}, "sites": [["Co", "2e", 0, 0.5, 0.5], ["Ni", "1a", 0, 0, 0], ["Zn", "1c", 0.5, 0.5, 0], ["N", "1b", 0, 0, 0.5]], "relaxed_in": "r²SCAN", "starting_structure": "a calculated one from the Alexandria database"}, "ground_state": {"method": "r²SCAN", "program": "our DFT code", "energy_above_hull_meV_per_atom": 16, "magnetic_order": "ferromagnetic"}, "notes_on_the_results": {"notes": ["By Löwdin's projections, Co's d orbitals hold 7.83 electrons, and dxy + dx²−y² − (dxz + dyz)/2 − dz² is −0.32, with z along the axis of Vzz. These counts move charge from anions to cations, so they compare only between sites with like neighbours, and to about 0.03 electron. A positive imbalance makes Vzz more positive, but uneven p orbitals, which aren't counted, often outweigh it.", "At Ni, Zn and N, a coarser mesh of k-points may change the gradient by up to a quarter, or by 0.04 × 10²¹ V/m² where it is small."]}, "run_times": {"this_property": ["Our DFT code, r²SCAN single point with electric field gradients (5 atoms, 7,260 k-points, spin-polarised): 57 s on 16 vCPUs (AMD EPYC).", "Our DFT code, r²SCAN single point with electric field gradients (5 atoms, 3,528 k-points, spin-polarised): 67 s on 4 vCPUs (AMD EPYC).", "Our DFT code, r²SCAN single point (5 atoms, 1,694 k-points, spin-polarised): 48 s on 4 vCPUs (AMD EPYC).", "Together these used 23 vCPU-minutes."]}}